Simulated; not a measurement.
{"title": "FNO breaking the last Si–O back bond of (*O)SiF₃, on α-cristobalite SiO₂(101) with 4.9 single silanols per nm² (after 2 HF)", "sort": "cleavage of the last back bond", "process": "chemical etching, by neutral molecules or atoms in a vacuum, with no ions, light or solvent", "equation": "(*O)SiF₃ + FNO(g) → *ONO + SiF₄(g)", "notation": "A star marks an atom that is bound to the rest of the solid, a dot a dangling bond, and (g) one molecule or atom in the gas.", "surface": "α-cristobalite SiO₂(101) with 4.9 single silanols per nm². On the reacting Si atom, F took the place of OH. The surface had already been through (*O)₃SiF + HF(g) → (*O)₂SiF₂ + *OH. Then came (*O)₂SiF₂ + HF(g) → (*O)SiF₃ + *OH. Each earlier step gave the lowest such product that a search found, whatever its barrier.", "molecules": ["FNO, nitrosyl fluoride"], "series": [{"series": "A molecule breaks one of a surface atom's bonds (the proton's relay: none; the surface: α-cristobalite SiO₂(101) with 4.9 single silanols per nm²; the site: 1; the bond: to *O (a back bond); the atom's end groups: F₃; the atom's bonds to the solid: 1; the earlier steps: 2 × HF)", "what_changes": "the etchant", "here": "FNO"}, {"series": "A molecule breaks one of a surface atom's bonds (the etchant: FNO; the proton's relay: none; the atom's end groups: F₃; the atom's bonds to the solid: 1; the earlier steps: 2 × HF; the kind of bond: one to the solid)", "what_changes": "the surface and its site", "here": "α-cristobalite SiO₂(101) with 4.9 single silanols per nm²; site 1; (*O)SiF₃; bond to *O (a back bond)"}, {"series": "A molecule breaks one of a surface atom's bonds (the etchant: FNO; the proton's relay: none; the surface: α-cristobalite SiO₂(101) with 4.9 single silanols per nm²; the site: 1; the atom's end groups at first: F; the kind of bond: one to the solid; the earlier steps' gas: HF)", "what_changes": "the number of earlier steps on that atom", "here": "2, (*O)SiF₃, bond to *O (a back bond)"}], "method": {"slab": "The slab was cut from the bulk crystal, with two sheets of tetrahedra. Its lowest layers are held at the bulk's places, and their cut bonds are capped with H. Its top was annealed with the learned potential PET-MAD-S 1.6, and r²SCAN+rVV10 then chose among several forms. For this record DFT relaxed all but the 40 held atoms of the slab's 115 (Si₃₂H₁₇O₆₃F₃), in a periodic cell of 12.86 by 12.86 Å at 99° (1.63 nm²) that is 25 Å high. The cell's sides and the held atoms' places were set beforehand, with our DFT code, another plane-wave PAW code.", "dft": "Plane-wave PAW DFT in VASP 6.6.1, with a cutoff of 500 eV, the Γ point alone, Gaussian smearing of 0.01 eV and a dipole correction. Each gas is one molecule in a box, at the same cutoff. The PAW datasets are VASP's F_GW_new, H_GW, N_GW_new, O_GW_new and Si, whose projectors are applied in real space on slabs. Structures were converged on r²SCAN+rVV10's own forces, to 0.03 eV/Å unless a doubt says otherwise, by our optimiser, in which a learned potential only chooses the next point. Each energy is then a single point from a fresh start, with its total moment held at a whole number. Where a closed shell on a slab had orbitals that polarise easily, or a narrow gap, a start with opposed moments was tried too, and a triplet if that won, if the gap was narrow or, in r²SCAN+rVV10, if one atom had filled and empty levels close together. A molecule with a small gap was tried at other total moments. Other methods began from r²SCAN+rVV10's moments, and on a slab kept an open shell's total. The lowest state is given, and that search can miss a lower one. The values in HSE06-D3(BJ), rev-vdW-DF2 and RPBE are such single points on r²SCAN+rVV10's structures, and not those methods' own minima or saddles. RPBE has no dispersion term, so can put a state that dispersion binds, as it does a large adsorbed molecule, far too high. Short launches in RPBE start each run, seed its spins, and print the charges of r²SCAN+rVV10's orbitals, which they then hold still. Their energies and forces, of which VASP can warn, aren't used. HSE06's exact exchange is on VASP's coarser grid (PRECFOCK = Fast), which by an estimate puts about 1% of such cases off by 0.02 to 0.05 eV, or over 10% of a small value.", "search": "Paths were searched with the potential PET-MAD (PET-MAD-S 1.6, learned from r²SCAN without spin), with D3(BJ) added. From 1 choice of reacting atoms it relaxed 179 poses with the bonds half made, tried to climb from 33 of them to saddles, and drove the bonds from 16 other starts, and found 6 paths, repeats included. 5 of the lowest paths were then tried in DFT. The record gives one that runs downhill from the gas if there is one, and otherwise the lowest, preferring those without side reactions. Each saddle has a negative curvature in DFT, and was followed down on both sides. A lower path, or another reaction altogether, may exist. Any barrier between the gas and the path's start wasn't searched for in DFT. Beside those counts, a second search from 40 new starts, with another learned potential, offered DFT one further path. The path that is given came from it. Paths that begin after some other reaction were refused. That was so for 2 of the first search's tries, so another reaction may come first. The lowest product was also sought by a second search, from new starts.", "clusters": "A value “on a cluster” is the slab's in HSE06-D3(BJ), plus the named method's less HSE06-D3(BJ)'s on H7F4NO3Si3, which is cut from each structure around the reacting atoms, with H on its 6 cut bonds. A gas is its own cluster. Those runs are PySCF's, all-electron and scalar-relativistic (X2C), with density fitting and no counterpoise correction. The functionals are in x2c-TZVPPall with added diffuse functions, and the VV10 and rVV10 terms are evaluated on densities that were converged without them. CCSD(T) is on restricted Hartree–Fock orbitals in x2c-TZVPPall, with a frozen core, and without the empty natural orbitals that MP2 and HSE06 hardly fill. MP2 adds those orbitals and the step to x2c-QZVPPall with diffuse functions, without extrapolating. Whatever the cluster leaves out, such as most of a molecule's binding by dispersion, stays the hybrid's. As a test of the cut, the change from r²SCAN+rVV10 to HSE06-D3(BJ) in the barrier differs by 0.02 eV between cluster and slab, or 4% of that value. In six steps of deposition, ωB97M-V's values on a cluster lay a mean 0.07 eV (6%) from its values on the whole slab in our DFT code, mostly binding more, and 0.19 eV (25%) for one adsorption.", "zero_point_terms": "They are harmonic, from the vibrations of 9 atoms at and around the reacting bonds, with all the others held. DFT's are from central differences of 0.03 Å, which soften the turning of an X–H, so that a free H₂'s or HF's reads up to about 200i cm⁻¹. "}, "known_errors": ["Where 17 saddles from the same search were set against experiments, mostly for small molecules on silicon and metals, r²SCAN+rVV10's energy from the gas was off by 0.38 eV on average (70% of their mean size), and too low in 16. Against seven measured activation energies of eliminations from silanes, halodisilanes and germanes in the gas, r²SCAN+rVV10 with zero-point terms was off by 0.18 eV on average (8%), and missed our mark on the changes between like reactions (0.28 eV off, or about 100% of their mean size). On those molecules ωB97M-V (7%) and CCSD(T) (5%) met our marks. The highest step of one atom's removal didn't predict the measured activation energies of eight whole etches of Si and SiO₂, and missed our mark. Three of those, all by halogens or their atoms, had a stage for which no path to a stable product was found, and the other five were off by 0.8 eV on average (about 80%). These checks, and any counts of repeated searches, are from calculations in our DFT code, another code. The quickest 26 of 28 steps that were searched afresh in both codes had the same sort of outcome, though in one a search found only a part of the path. Their r²SCAN+rVV10 barriers and other energies differed by a mean 0.018 eV (under 2%), and by at most 0.05 eV but for two reaction energies (0.13 and 0.28 eV), whose searches probably found different products. The other 2 weren't compared.", "In a random 44 steps with a whole barrier, a harder search from another seed moved that by a mean 0.04 eV (3%), and lowered no highest saddle by over 0.05 eV, but in two it found only a barrier 0.3 or 0.5 eV (5 or 48%) higher. Of eight with a partial or stray path, it lowered one by 1.05 eV (75% of those barriers' mean). Of 11 with no barrier, it gave a saddle in one. ", "Energies are electronic ones, extrapolated to no smearing, with no zero-point, thermal or entropy terms and no spin–orbit coupling. They hold for this slab and coverage, and the slab's size wasn't varied for this case.", "A surface that earlier steps prepared may not be in its lowest form. "], "doubts": ["In this step both of the molecule's halves form new bonds. A step in which one atom is taken and the rest escapes as a radical wasn't searched, and may be easier.", "Some of these results are doubtful; see the notes after them."], "reacting_bonds": {"mechanism_searched": "The reacting Si atom gains F, and the O atom from which it parts gains NO.", "site_and_mechanism": "directly", "bonds_to_form": ["Si81–F116", "O85–N117"], "bonds_to_break": ["F116–N117", "Si81–O85"]}, "outcome": "Two saddles were found on the path.", "values": [{"quantity": "barrier", "definition": "The energy of saddle 2 less that of the adsorbed complex. It's the path's largest rise from a minimum to a later saddle. The path itself starts 0.32 eV above the latter, and no barrier between those two was calculated.", "eV": {"r²SCAN+rVV10": 0.56, "CCSD(T) on a cluster": 0.61, "HSE06-D3(BJ)": 0.64, "rev-vdW-DF2": 0.63, "RPBE": 0.97, "ωB97M-V on a cluster": 0.59}, "agreement": "The slab's 3 methods with dispersion span 0.08 eV, or 14% of r²SCAN+rVV10's value.", "zero_point_term_to_add_eV": {"r²SCAN+rVV10": 0.0}}, {"quantity": "saddle's energy from the gas", "definition": "The energy of saddle 2 less that of the reactants apart. It's negative where the saddle lies below the gas's level.", "eV": {"r²SCAN+rVV10": -0.01, "CCSD(T) on a cluster": 0.15, "HSE06-D3(BJ)": 0.21, "rev-vdW-DF2": 0.13, "RPBE": 0.89, "ωB97M-V on a cluster": 0.17}, "agreement": "The slab's 3 methods with dispersion lie on both sides of zero, and span 0.22 eV.", "zero_point_term_to_add_eV": {"r²SCAN+rVV10": 0.04}}, {"quantity": "reverse barrier", "definition": "The energy of saddle 2 less that of the path's end. It's the largest such rise on the way back from the path's end.", "eV": {"r²SCAN+rVV10": 0.29, "CCSD(T) on a cluster": 0.37, "HSE06-D3(BJ)": 0.39, "rev-vdW-DF2": 0.34, "RPBE": 0.77, "ωB97M-V on a cluster": 0.34}, "agreement": "The slab's 3 methods with dispersion span 0.10 eV, or 34% of r²SCAN+rVV10's value.", "zero_point_term_to_add_eV": {"r²SCAN+rVV10": 0.01}}, {"quantity": "adsorption energy", "definition": "The energy of the adsorbed complex less that of the reactants apart. It's negative where the gas binds, before it reacts. Only places near the reacting sites were searched.", "eV": {"r²SCAN+rVV10": -0.57, "CCSD(T) on a cluster": -0.47, "HSE06-D3(BJ)": -0.43, "rev-vdW-DF2": -0.5, "RPBE": -0.07, "ωB97M-V on a cluster": -0.42}, "agreement": "The slab's 3 methods with dispersion agree on the sign, and span 0.14 eV, or 25% of r²SCAN+rVV10's value. RPBE, without dispersion, has the same sign as r²SCAN+rVV10.", "zero_point_term_to_add_eV": {"r²SCAN+rVV10": 0.04}}, {"quantity": "reaction energy", "definition": "The energy of the products apart less that of the reactants apart. It's negative where the step releases energy. The surface after was relaxed from this path's end, and may not be in its lowest form.", "eV": {"r²SCAN+rVV10": -0.07, "CCSD(T) on a cluster": -0.01, "HSE06-D3(BJ)": 0.04, "rev-vdW-DF2": -0.09, "RPBE": -0.21, "ωB97M-V on a cluster": 0.09}, "agreement": "The slab's 3 methods with dispersion disagree on the sign, and span 0.13 eV. RPBE, without dispersion, has the same sign as r²SCAN+rVV10. ωB97M-V on a cluster has the opposite sign to r²SCAN+rVV10.", "zero_point_term_to_add_eV": {"r²SCAN+rVV10": 0.01}}, {"quantity": "reaction energy before anything leaves", "definition": "The energy of the path's end less that of the reactants apart.", "eV": {"r²SCAN+rVV10": -0.3, "CCSD(T) on a cluster": -0.23, "HSE06-D3(BJ)": -0.18, "rev-vdW-DF2": -0.22, "RPBE": 0.12, "ωB97M-V on a cluster": -0.17}, "agreement": "The slab's 3 methods with dispersion agree on the sign, and span 0.12 eV, or 40% of r²SCAN+rVV10's value. RPBE, without dispersion, has the opposite sign to r²SCAN+rVV10.", "zero_point_term_to_add_eV": {"r²SCAN+rVV10": 0.04}}, {"quantity": "desorption energy of what leaves", "definition": "The energy of the products apart less that of the path's end. It includes the surface's relaxation afterwards, and no barrier to it was searched for.", "eV": {"r²SCAN+rVV10": 0.23, "CCSD(T) on a cluster": 0.21, "HSE06-D3(BJ)": 0.22, "rev-vdW-DF2": 0.12, "RPBE": -0.33, "ωB97M-V on a cluster": 0.26}, "agreement": "The slab's 3 methods with dispersion agree on the sign, and span 0.11 eV, or 48% of r²SCAN+rVV10's value. RPBE, without dispersion, has the opposite sign to r²SCAN+rVV10.", "zero_point_term_to_add_eV": {"r²SCAN+rVV10": -0.02}}], "notes": ["Where two minima follow each other on the path, the saddle between them wasn't located. They can differ in conformation or in bonding.", "A separate search over sites and conformers found no product of this equation alone that lies more than 0.05 eV below this path's.", "The first search's path had its top at -0.01 eV from the reactants apart in r²SCAN+rVV10, and a saddle at which none of the step's bonds was clearly changing. So the search was repeated from another seed. That gave a path whose saddles and end reach +0.13 eV, and whose reaction energy, with any further reactions, is +0.08 eV. It was less sound or not clearly better, so this record gives the first. The first's reaction energy is -0.07 eV.", "No rate is given, since the barrier or the vibrations that were calculated don't support one."], "states": {"about": "All of these are r²SCAN+rVV10's, unless a key names another method. An atom's number is its place in the cell, and a bonded neighbour is any atom within about 1.3 times the sum of the covalent radii, which at a saddle can be a mere contact. Energies count from the surface before the step, with any arriving gas far away. An imaginary wavenumber is from DFT's curvature along a direction that the optimiser's model gave, so its size is roughly a lower limit. Stiff vibrations are the harmonic ones above 1300 cm⁻¹, of the atoms around the reacting bonds alone. A slab's gap and edges are those of the whole thin slab at its k-points, surface states and underside included, so they aren't the material's own. Where a molecule has no bound empty level, its LUMO is a state of its box. The dipole is the whole cell's, and is positive where its positive end is on top. Bader's charges are from VASP's smooth valence density, in basins that critic2 found, and in tests lay up to 0.23 e from those of our DFT code (about 6% of Si's, and 10% of H's). ", "in_order": [{"state": "the surface before the step", "is": "a minimum", "lengths_Å": {"Si81–O85": 1.59}, "bonded_neighbours_Å": {"O85": "Si81 1.59, Si61 1.62"}, "bader_charges_e": {"Si81": 3.28, "O85": -1.62}, "gap_eV": {"r²SCAN+rVV10": 6.63, "HSE06-D3(BJ)": 7.73}, "band_edges_from_the_vacuum_eV": {"r²SCAN+rVV10": {"highest_filled": -8.26, "lowest_empty": -1.62}, "HSE06-D3(BJ)": {"highest_filled": -9.2, "lowest_empty": -1.47}}, "dipole_e_Å": -0.17, "angles_deg": {"Si81–O85–Si61": 147}}, {"state": "the arriving gas", "is": "a molecule of NOF", "lengths_Å": {"F116–N117": 1.54}, "stiff_vibrations_per_cm": [1976], "bonded_neighbours_Å": {"F116": "N117 1.54", "N117": "O118 1.13, F116 1.54"}, "bader_charges_e": {"F116": -0.39, "N117": 0.9}, "homo_lumo_gap_eV": {"r²SCAN+rVV10": 4.02, "HSE06-D3(BJ)": 5.59}}, {"state": "the adsorbed complex", "is": "a minimum off the path, the lowest that was found with the gas whole, which may lie at another site", "energy_eV": -0.57, "lengths_Å": {"F116–N117": 1.73, "F116–H104": 1.69, "F116–H108": 1.79}, "stiff_vibrations_per_cm": [2138], "bonded_neighbours_Å": {"H104": "O100 0.98", "H108": "O105 0.97", "F116": "N117 1.73", "N117": "O118 1.11, F116 1.73"}, "bader_charges_e": {"H104": 0.67, "H108": 0.8, "F116": -0.54, "N117": 1.01, "sum over the atoms from the gas": -0.01}, "gap_eV": {"r²SCAN+rVV10": 2.6, "HSE06-D3(BJ)": 4.12}, "dipole_e_Å": -0.14}, {"state": "the path's start", "is": "a minimum", "energy_eV": -0.25, "lengths_Å": {"Si81–F116": 2.98, "O85–N117": 3.77, "F116–N117": 1.59, "Si81–O85": 1.59}}, {"state": "saddle 1", "is": "a saddle", "energy_eV": -0.1, "lengths_Å": {"Si81–F116": 2.11, "O85–N117": 3.33, "F116–N117": 1.75, "Si81–O85": 1.61}, "angles_deg": {"N117–F116–Si81": 109, "O85–Si81–F116": 85, "F116–N117–O85": 49, "Si81–O85–N117": 70}, "stiff_vibrations_per_cm": [2158], "bonded_neighbours_Å": {"O85": "Si81 1.61, Si61 1.62", "F116": "N117 1.75, Si81 2.11", "N117": "O118 1.10, F116 1.75"}, "bader_charges_e": {"Si81": 3.29, "O85": -1.61, "F116": -0.55, "N117": 1.03}, "gap_eV": {"r²SCAN+rVV10": 2.41, "HSE06-D3(BJ)": 3.98}, "dipole_e_Å": 0.03}, {"state": "intermediate 1", "is": "a minimum", "energy_eV": -0.27, "lengths_Å": {"Si81–F116": 1.82, "O85–N117": 3.29, "F116–N117": 1.93, "Si81–O85": 1.64}}, {"state": "intermediate 2", "is": "a minimum", "energy_eV": -0.16, "lengths_Å": {"Si81–F116": 1.65, "O85–N117": 1.99, "F116–N117": 2.83, "Si81–O85": 1.94}, "other_bonds_since_the_reactants": "O78–Si81 formed"}, {"state": "saddle 2", "is": "a saddle", "energy_eV": -0.01, "lengths_Å": {"Si81–F116": 1.58, "O85–N117": 1.65, "F116–N117": 3.14, "Si81–O85": 2.93}, "angles_deg": {"N117–F116–Si81": 100, "O85–Si81–F116": 68, "F116–N117–O85": 61, "Si81–O85–N117": 107}, "stiff_vibrations_per_cm": [1978], "bonded_neighbours_Å": {"O85": "Si61 1.63, N117 1.65", "F116": "Si81 1.58", "N117": "O118 1.13, O85 1.65"}, "bader_charges_e": {"Si81": 3.29, "O85": -1.11, "F116": -0.83, "N117": 0.81}, "gap_eV": {"r²SCAN+rVV10": 3.5, "HSE06-D3(BJ)": 4.96}, "dipole_e_Å": -0.13, "other_bonds_since_the_reactants": "O78–Si81 formed"}, {"state": "the path's end", "is": "a minimum", "energy_eV": -0.3, "lengths_Å": {"Si81–F116": 1.57, "O85–N117": 1.52, "F116–N117": 3.68, "Si81–O85": 3.83}, "stiff_vibrations_per_cm": [1843], "bonded_neighbours_Å": {"O85": "N117 1.52, Si61 1.66", "F116": "Si81 1.57", "N117": "O118 1.15, O85 1.52"}, "bader_charges_e": {"Si81": 3.29, "O85": -1.01, "F116": -0.83, "N117": 0.74}, "gap_eV": {"r²SCAN+rVV10": 3.48, "HSE06-D3(BJ)": 5.01}, "dipole_e_Å": -0.04}, {"state": "the surface after the step", "is": "a minimum", "lengths_Å": {"O85–N117": 1.6}, "stiff_vibrations_per_cm": [1937], "bonded_neighbours_Å": {"O85": "N117 1.60, Si61 1.65", "N117": "O118 1.14, O85 1.60"}, "bader_charges_e": {"O85": -1.09, "N117": 0.81}, "gap_eV": {"r²SCAN+rVV10": 3.56, "HSE06-D3(BJ)": 5.05}, "band_edges_from_the_vacuum_eV": {"r²SCAN+rVV10": {"highest_filled": -8.03, "lowest_empty": -4.47}, "HSE06-D3(BJ)": {"highest_filled": -8.84, "lowest_empty": -3.79}}, "dipole_e_Å": 0.01}, {"state": "the leaving gas", "is": "a molecule of SiF₄", "lengths_Å": {"Si81–F116": 1.56}, "bonded_neighbours_Å": {"F116": "Si81 1.56"}, "bader_charges_e": {"Si81": 3.3, "F116": -0.82}, "homo_lumo_gap_eV": {"r²SCAN+rVV10": 10.5, "HSE06-D3(BJ)": 11.51}}]}, "structures": {"about": "Positions in Å of the reacting groups and the atoms that hold them, with the vacuum along +z. The minima and saddles are r²SCAN+rVV10's. The slab is periodic in its plane, so two bonded atoms may be printed a cell apart."}, "notes_on_the_results": {"doubts": ["At saddle 2 none of the step's own bonds is clearly forming or breaking: each is either well beyond a bond's length or little changed by the unstable mode, in which Si81 moves most. So it's either a very loose saddle or that of another motion on the way, such as a group's turning. Values that rest on it are this path's, and a better path may lie lower."]}, "run_times": ["search for the lowest product with the learned potential PET-MAD and D3(BJ), 3 runs (113 to 118 atoms): 360 to 752 s each on 16 vCPUs (AMD EPYC).", "relaxations with the learned potential PET-MAD and D3(BJ) (115 atoms): 637 s on 8 vCPUs (AMD EPYC).", "search for the step's paths with the learned potential PET-MAD and D3(BJ), 2 runs (118 atoms): 7,677 to 14,438 s each on 16 vCPUs (AMD EPYC).", "starts for a second search with the learned potential PET-MAD and D3(BJ), 2 runs (118 atoms): 441 to 520 s each on 8 vCPUs (AMD EPYC).", "searches for saddles and their ends with a learned potential, and not DFT, 2 runs (118 atoms): 160 to 207 s each on one shared H100.", "single points on a second search's paths with the learned potential PET-MAD and D3(BJ), 2 runs (118 atoms): 109 to 167 s each on 4 vCPUs (AMD EPYC).", "first guesses at the step's saddles with the learned potential PET-MAD and D3(BJ) (118 atoms): 633 s on 16 vCPUs (AMD EPYC).", "relaxations with a learned potential, and not DFT (113 atoms): 28 s on one shared H100.", "checks of the proposed structures with the learned potential PET-MAD and D3(BJ) (118 atoms): 48 s on 8 vCPUs (AMD EPYC).", "single points of a molecule or a capped cluster in HSE06-D3(BJ), ωB97M-V, r²SCAN+rVV10, in a triple-zeta basis, in PySCF, 4 runs (3 to 15 atoms): 19 to 91 s each on 8 vCPUs (AMD EPYC, Intel Xeon).", "CCSD(T) of a molecule or a capped cluster in a triple-zeta basis, with MP2 in a quadruple-zeta one, in PySCF, 5 runs (15 to 18 atoms): 318 to 2,941 s each on 16 vCPUs (AMD EPYC, Intel Xeon).", "CCSD(T) of a molecule or a capped cluster in a triple-zeta basis, with MP2 in a quadruple-zeta one, in PySCF, 3 runs (3 to 13 atoms): 12 to 184 s each on 8 vCPUs (AMD EPYC, Intel Xeon).", "single points of a molecule or a capped cluster in HSE06-D3(BJ), ωB97M-V, r²SCAN+rVV10, in a triple-zeta basis, in PySCF, 4 runs (18 atoms): 104 to 163 s each on 16 vCPUs (AMD EPYC)."]}